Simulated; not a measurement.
{"fragment": "CCHCHCCHC", "formula": "C6H3", "face": "Ru(10-11)", "about": "Part of a network of reactions for the thermal atomic layer deposition of Ru on itself. The slab was cut from the crystal at rev-vdW-DF2's lattice (a = 2.711, c = 4.276 Å), and is 6.5 Å thick, with its lowest 50% of atoms held. In rev-vdW-DF2 its surface energy is 10% above that of the lowest face that was tried, (0001). In rev-vdW-DF2's tests of this slab with Cl, CO and an adatom, a finer k-mesh than the energies' moved an energy of adsorption by up to 0.02 eV (1.0%), a wider cell (where the site was the same) by 0.008 eV (0.4%), and more held layers by 0.09 eV (4.8%), where the percentages are of those energies' mean size.", "method": "Plane-wave PAW DFT. rev-vdW-DF2 made the structures and vibrations, from starts that learned potentials proposed, and r²SCAN+rVV10, optB88-vdW and RPBE are single points on those structures. optB88-vdW is close kin to rev-vdW-DF2, so their agreement shows little, and RPBE has no dispersion, so it binds large fragments too weakly. A star marks what is adsorbed. Each fragment is alone in its cell on a clean face, where a film that grows is crowded and rough. Energies are electronic, with no zero-point energy unless they say so. The slab is Ru56, with its lowest 28 atoms held, in a cell of 0.93 nm² by 22.5 Å, with a dipole correction. Its k-mesh is 2×2 shifted for structures and 3×3 for energies, which are extrapolated from a Gaussian smearing of 0.2 eV. Each energy had a search for lower electronic states. rev-vdW-DF2's also tested for a magnet, and the other methods have spin only where it found one. Free molecules and solids were relaxed in rev-vdW-DF2 too, in cells and meshes of their own, and each method has one cutoff for them and the slab. Atoms count as bonded within 1.22 times the sum of their covalent radii plus 0.1 Å, and hollows of different stacking aren't told apart. Wavenumbers are with the slab held still, so by the reduced mass the stretch of a bond to one of its atoms is too low, by up to about half where that atom is much the lighter.", "search": "The learned potential PET-MAD relaxed 112 starts, which were made by docking it at random sites. It then tried 96 changes to the lowest. Another learned potential relaxed 144 more starts. DFT relaxed 5 of the proposed structures.", "known_errors": ["Against 9 binding energies of H, O and small molecules on Ru, Rh and Ir, derived from measurements, the mean absolute error was 0.33 eV (29% of the mean size) in rev-vdW-DF2, 0.49 (43%) in r²SCAN+rVV10, 0.33 (29%) in optB88-vdW and 0.29 (25%) in RPBE. In rev-vdW-DF2, all of them were too strong. RPBE's error is mostly that of NH₃ and two alkanes, which it binds too weakly or not at all. In rev-vdW-DF2, 7 differences between them of over 0.2 eV (0.61 on average) were 25% off, and 100% had the right sign. So rev-vdW-DF2 missed our pass mark (0.2 eV and 25%, with differences under 50% off and 85% right in sign). Trends between faces are barely tested. No measured case had a halogen, a precursor or a large ligand, or was on Mo or a compound.", "A random 75 early fragments were searched again, about three times as hard and from another seed. In rev-vdW-DF2 that found a state over 0.1 eV lower (3% of a mean formation energy) in 6 of them, by at most 0.8 eV. The larger ones among them had had about 50 to 65 starts on PET-MAD, where later ones have 112."], "first_starts_that_became_something_else_on_PET-MAD": {"cyclo[CCCHCCHCH]*": 3, "CCHCCHCC* + H*": 3, "CHCCHCCHC*": 2, "CCHCCCHC* + H*": 1, "others": 1}, "formation_energy_eV": {"reaction": "6 CH4(g) → CCHCHCCHC* + 10.5 H2(g)", "rev-vdW-DF2": 4.32, "r²SCAN+rVV10": 4.91, "optB88-vdW": 4.63, "RPBE": 6.52, "range": "2.20 eV, 43% of their mean size (0.59 eV without RPBE)", "signs": "agree"}, "in_rev-vdW-DF2": {"bonded": "C to 4 Ru (×2); C to 1 Ru (×3); C to 2 Ru", "bonds_to_the_slab_Å": {"C1–Ru(s)": [2.06, 2.14, 2.17, 2.27], "C2–Ru(s)": [2.23], "C4–Ru(s)": [2.1, 2.22], "C5–Ru(s)": [2.31], "C7–Ru(s)": [2.25], "C9–Ru(s)": [2.06, 2.1, 2.22, 2.25]}, "own_bonds_Å": {"C1–C2": 1.45, "C2–H3": 1.1, "C2–C4": 1.45, "C4–C5": 1.46, "C5–H6": 1.1, "C5–C7": 1.42, "C7–H8": 1.09, "C7–C9": 1.44}, "bader_charge_e": -1.44, "bader_charges_e": {"C1": -0.57, "C2": -0.07, "H3": 0.04, "C4": -0.25, "C5": -0.09, "H6": 0.05, "C7": -0.07, "H8": 0.07, "C9": -0.55}, "work_function_eV": {"clean": 5.2, "with_it": 4.61}, "d_band_centre_of_the_bonded_atoms_when_clean_eV": -1.38, "largest_move_of_a_slab_atom_Å": 0.16, "wavenumbers_cm-1": "207 228 280 294 354 390 410 428 440 475 526 565 721 799 836 870 1015 1087 1122 1129 1153 1280 1332 1360 2963 3039 3067", "poses_and_their_eV_above_it_on_the_structures_mesh": [["C to 4 Ru (×2); C to 1 Ru (×3); C to 2 Ru", 0.0], ["C to 4 Ru (×2); C to 1 Ru (×3); C to 2 Ru", 0.39], ["C to 3 Ru (×2); C to 1 Ru (×3); C to 4 Ru", 0.5], ["C to 4 Ru (×2); C to 2 Ru (×2)", 0.52]], "structure_Å": "C1 0.00 0.00 0.89; C2 0.77 -0.80 1.82; H3 0.27 -1.40 2.59; C4 2.19 -0.97 1.59; C5 2.92 -2.05 2.24; H6 2.44 -2.68 3.00; C7 4.33 -2.10 2.03; H8 4.98 -2.74 2.63; C9 4.78 -1.32 0.92; Ru(s) 1.09 1.32 -0.26; Ru(s) 1.11 -1.46 -0.28; Ru(s) -1.53 1.26 0.08; Ru(s) -1.51 -1.45 0.02; Ru(s) 3.34 -0.03 0.10; Ru(s) 3.39 -2.85 0.13; Ru(s) 5.98 -0.09 -0.22; Ru(s) 6.02 -2.77 -0.27"}, "run_times": ["a search for a fragment's poses with the learned potential PET-MAD (65 atoms): 703 s on 16 vCPUs (Intel Xeon).", "relaxations with a learned potential, and not DFT (65 atoms): 23 s on one shared H100.", "rev-vdW-DF2 relaxation of a slab, 6 runs (56 to 65 atoms): 27 to 117 s each on 16 vCPUs (AMD EPYC, Intel Xeon).", "rev-vdW-DF2 single point on a slab, with a search for lower electronic states, 3 runs (56 to 65 atoms): 19 to 367 s each on 16 vCPUs (AMD EPYC, Intel Xeon).", "r²SCAN+rVV10 single point on a slab, with a search for lower electronic states, 2 runs (56 to 65 atoms): 134 to 236 s each on 16 vCPUs (AMD EPYC, Intel Xeon).", "optB88-vdW single point on a slab, with a search for lower electronic states, 2 runs (56 to 65 atoms): 45 to 51 s each on 16 vCPUs (AMD EPYC).", "RPBE single point on a slab, with a search for lower electronic states, 2 runs (56 to 65 atoms): 65 to 164 s each on 16 vCPUs (Intel Xeon).", "rev-vdW-DF2 force constants of an adsorbate by finite differences in the DFT code, 2 runs (65 atoms): 304 to 474 s each on 16 vCPUs (AMD EPYC, Intel Xeon)."]}